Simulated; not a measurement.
{"what": "The passage of one K atom through monolayer h-BN with a single N vacancy.", "series": ["Metals through monolayer h-BN with a single N vacancy (the metal changes)", "K through openings in monolayer h-BN (the opening changes)"], "method": "Plane-wave PAW DFT in our DFT code, with a smooth cutoff about 510 eV, Gaussian smearing of 0.01 eV, a dipole correction and a search for lower electronic states at each minimum and top. Structures, and every value that names no other method, are from r²SCAN+rVV10 on Γ alone, at its own lattice constant. The values of HSE06+rVV10, rev-vdW-DF2, RPBE are single points at those structures, and not their own minima or saddles. HSE06's rVV10 has our DFT code's own fitted damping. RPBE has no dispersion. The periodic cell is neutral, with one guest, and the sheet free-standing, with no substrate, metal film or field. Energies are static, with no zero-point or thermal terms, and with collinear spin and no spin–orbit coupling.", "search": "The learned potential PET-MAD-S 1.6 proposed the structures: it dropped the atom on up to ten spots of each face (or of one, where they're alike) and put it at 16 random places in the sheet, all within 2.3 Å of the defect's middle, and relaxed 14 ways through, of which 3 had their minima relaxed in DFT. The minima and tops given here were then relaxed in r²SCAN+rVV10, with every atom free and the cell fixed, the tops by a climbing elastic band. The atom was also dropped into the widest channel in r²SCAN+rVV10 itself. The path is the lowest over all those hops, which may be joined through copies by symmetry. Hops that looked far lower than the highest weren't climbed. No path was tried on which the atom stays behind in place of one of the sheet's, so a lower route may exist.", "lab_check": "The barriers are unchecked, as we found no measured one for a metal's passage through a known opening. Against related measurements, mostly on supported sheets or bulk crystals, r²SCAN+rVV10 missed two of our marks. Taking a top under the free atom's energy plus 0.3 eV as passable, it gave 4 of 5 reported outcomes (3 of them inferred with DFT's help), but not the only one that was blocked, Au at bilayer silica. For K on graphene it gave a binding 46% (0.46 eV) stronger, and a height just over 7% lower, than those on graphite, against marks of 25% and 7%. It met our marks on 6 bond lengths in graphene's holes (1.2% off on average; 4 are EXAFS fits of N-doped carbon powders) and on adatoms' sites and magnetism (5 of 6 right, but not Co's site).", "known_errors": "The search can miss a lower path or minimum. A second one, with other random starts and twice the effort, moved 5 of 58 random cases' barriers by over 0.1 eV: one down by 0.4 eV (53%), and four up by 8 to 14%. Another learned potential led DFT to a barrier over 0.1 eV lower in 2 of 27 (by 4 to 5%), and to such a deeper minimum in 1 of 28 (by 7% of its binding). Cells about twice as large moved 10 barriers by 0.05 eV on average (1.5% of their mean, but 45% of the smallest), and their binding energies by up to 7%, though the cases that depend most on the k-mesh weren't among them. In 4 cases VASP, on the same structures, differed by up to 0.02 eV in the barrier (at most 8%) and up to 0.13 eV in the binding energy (29% of that one).", "definitions": "A minimum counts if the guest has pulled none of the sheet's atoms from its place and lies within 3.1 Å of the defect's axis, or else only where no other was found. A landing is the lowest such one that an atom dropped from that side relaxed into, which can lie within the sheet, or at which the proposed paths stopped at over 0.5 Å from the middle on that side, if the way from there has the same top. A barrier is the path's top over that landing, so it leaves out the energy to get away again afterwards. The binding energy is the free atom's and the empty sheet's, less that of the deepest minimum that counts, which needn't lie on the path. A height is over the sheet's middle plane, as that lies about the atom. The solid metal is bcc K.", "empty_sheet": {"cell": "B36N35", "unstrained_lattice_constant_A": 2.499, "faces_are_alike": false, "widest_straight_channel_radius_to_the_nuclei_A": 1.39, "buckling_A": 0.49, "cell_moment_muB": {"r²SCAN+rVV10": 1.0, "HSE06+rVV10": 1.0, "rev-vdW-DF2": 1.0, "RPBE": 1.0}, "highest_filled_and_lowest_empty_level_from_the_upper_vacuum_eV": {"r²SCAN+rVV10": [-3.67, -2.22], "HSE06+rVV10": [-3.92, -2.13]}, "about": "This is the lowest form that was found from starts near the plain cut. One whose atoms have hopped to other sites could be lower.", "largest_move_as_the_opening_relaxed_A": 0.35}, "free_atom_moment_muB": {"r²SCAN+rVV10": 1.0, "HSE06+rVV10": 1.0, "rev-vdW-DF2": 1.0, "RPBE": 1.0}, "energies": {"barrier_from_above_eV": {"r²SCAN+rVV10": 7.66, "HSE06+rVV10": 7.72, "rev-vdW-DF2": 7.53, "RPBE": 7.67}, "barrier_from_below_eV": {"r²SCAN+rVV10": 7.66, "HSE06+rVV10": 7.72, "rev-vdW-DF2": 7.53, "RPBE": 7.67}, "binding_energy_eV": {"r²SCAN+rVV10": 1.19, "HSE06+rVV10": 1.16, "rev-vdW-DF2": 1.25, "RPBE": 1.02}, "top_over_the_free_atom_eV": {"r²SCAN+rVV10": 6.48, "HSE06+rVV10": 6.56, "rev-vdW-DF2": 6.28, "RPBE": 6.66}, "deepest_minimum_over_the_solid_metal_eV": {"r²SCAN+rVV10": -0.27}, "top_over_the_solid_metal_eV": {"r²SCAN+rVV10": 7.4}, "deepest_minimum_over_an_adatom_on_the_perfect_sheet_eV": {"r²SCAN+rVV10": -0.99, "HSE06+rVV10": -0.97, "rev-vdW-DF2": -1.03, "RPBE": -1.09}, "top_over_an_adatom_on_the_perfect_sheet_eV": {"r²SCAN+rVV10": 6.67, "HSE06+rVV10": 6.75, "rev-vdW-DF2": 6.5, "RPBE": 6.58}}, "agreement": {"barrier_from_above": "The 4 functionals span 0.19 eV (2% of r²SCAN+rVV10's value), and agree on the sign.", "binding_energy": "The 4 functionals span 0.23 eV (19% of r²SCAN+rVV10's value), and agree on the sign.", "top_over_the_free_atom": "The 4 functionals span 0.38 eV (6% of r²SCAN+rVV10's value), and agree on the sign."}, "rates": {"about": "log₁₀ of the passages a second of an atom at the upper landing, by Arrhenius's law with an assumed, and not calculated, attempt frequency of 10¹³ per second. It leaves out getting away on the far side, and the atom's leaving by easier ways.", "at_100_C": {"r²SCAN+rVV10": -90.5, "HSE06+rVV10": -91.3, "rev-vdW-DF2": -88.7, "RPBE": -90.6, "spread_in_decades": 2.6}, "at_400_C": {"r²SCAN+rVV10": -44.3, "HSE06+rVV10": -44.8, "rev-vdW-DF2": -43.4, "RPBE": -44.4, "spread_in_decades": 1.4}}, "landing_from_above": {"height_A": 2.64, "nearest_neighbours_A": {"N": [2.97, 2.97], "B": [3.05, 3.05, 3.1, 3.25]}, "guest_hirshfeld_moment_muB": 0.0, "guest_bader_charge_e": 0.86, "largest_move_of_a_sheet_atom_A": 0.88, "cell_moment_muB": {"r²SCAN+rVV10": 0.0, "HSE06+rVV10": 0.0, "rev-vdW-DF2": 0.0, "RPBE": 0.0}, "highest_filled_and_lowest_empty_level_from_the_upper_vacuum_eV": {"r²SCAN+rVV10": [-2.64, -0.94], "HSE06+rVV10": [-3.01, -1.26]}}, "landing_from_below": {"height_A": -2.64, "nearest_neighbours_A": {"N": [2.97, 2.98], "B": [3.04, 3.05, 3.1, 3.25]}, "guest_hirshfeld_moment_muB": 0.0, "guest_bader_charge_e": 0.86, "largest_move_of_a_sheet_atom_A": 0.67, "cell_moment_muB": {"r²SCAN+rVV10": 0.0, "HSE06+rVV10": 0.0, "rev-vdW-DF2": 0.0, "RPBE": 0.0}, "highest_filled_and_lowest_empty_level_from_the_upper_vacuum_eV": {"r²SCAN+rVV10": [-3.81, -2.11], "HSE06+rVV10": [-4.15, -2.41]}}, "top_of_the_path": {"height_A": 0.23, "nearest_neighbours_A": {"N": [2.21, 2.3, 2.73, 2.75, 2.85], "B": [2.47, 2.5, 2.62, 2.65, 2.65, 2.69, 3.0]}, "guest_hirshfeld_moment_muB": 0.0, "guest_bader_charge_e": 0.74, "sheet_bonds_opened": ["B–N from 1.48 to 4.67 Å"], "largest_move_of_a_sheet_atom_A": 3.12, "cell_moment_muB": {"r²SCAN+rVV10": 0.0, "HSE06+rVV10": 0.0, "rev-vdW-DF2": 0.0, "RPBE": 0.0}, "highest_filled_and_lowest_empty_level_from_the_upper_vacuum_eV": {"r²SCAN+rVV10": [-4.72, -2.38], "HSE06+rVV10": [-5.44, -2.17]}, "energy_of_bending_the_sheet_alone_eV": 7.8}, "path": {"about": "From above to below, in r²SCAN+rVV10. Energies count from the landing from above, and the images' include the smearing's entropy.", "steps": [{"minimum_eV": 0.0, "height_A": 2.64, "nearest_neighbours_A": {"N": [2.97, 2.97], "B": [3.05, 3.05, 3.1, 3.25]}}, {"hop": "climbed", "top_eV": 7.66, "images_height_A": [2.64, 2.46, 2.51, 0.23, -1.63, -2.52, -2.69, -2.62, -2.64], "images_eV": [0.0, 0.32, 3.38, 7.66, 4.29, 2.94, 0.18, 0.06, 0.0], "images_cell_moment_muB": [0, 0, 0, 0, 0, 0, 0, 0, 0]}, {"minimum_eV": 0.0, "height_A": -2.64, "nearest_neighbours_A": {"N": [2.97, 2.98], "B": [3.04, 3.05, 3.1, 3.25]}}], "crosses_this_far_from_the_axis_A": 1.4, "higher_paths_tops_eV": [8.21, 8.89]}, "structures": {"about": "Cartesian positions in Å, from r²SCAN+rVV10, of the guest and of 24 of the sheet's atoms about its way.", "cell": [[14.996, 0.0, 0.0], [-7.498, 12.987, 0.0], [0.0, 0.0, 14.0]], "empty": ["B -1.09 0.70 0.12", "B -2.47 2.87 -0.01", "N -1.21 2.15 -0.03", "N -2.49 4.32 -0.04", "B 1.24 -3.60 -0.13", "B 0.00 -1.43 -0.35", "N 1.23 -2.14 -0.17", "B 1.09 0.70 0.12", "N 2.39 0.00 0.14", "B 0.00 2.91 -0.05", "N 1.21 2.15 -0.03", "N 0.00 4.34 -0.08", "B 2.47 -1.44 0.01", "B 3.68 0.71 0.12", "B 2.47 2.87 -0.01", "N 3.72 2.15 0.07", "N -4.96 0.00 0.12", "N -3.73 -2.16 0.03", "B -3.68 0.71 0.12", "N -2.39 0.00 0.14", "N -3.72 2.15 0.07", "B -1.24 -3.60 -0.13", "B -2.47 -1.44 0.00", "N -1.23 -2.14 -0.17"], "landing_from_above": ["K -0.03 1.10 2.63", "B -0.98 0.69 -0.23", "B -2.46 2.86 0.04", "N -1.20 2.14 0.11", "N -2.49 4.32 0.10", "B 1.24 -3.59 0.21", "B 0.00 -1.39 0.54", "N 1.23 -2.14 0.26", "B 0.97 0.68 -0.22", "N 2.35 -0.01 -0.25", "B 0.00 2.92 0.13", "N 1.20 2.14 0.13", "N 0.00 4.36 0.17", "B 2.45 -1.43 -0.04", "B 3.64 0.70 -0.21", "B 2.46 2.86 0.05", "N 3.71 2.15 -0.10", "N -4.94 0.00 -0.23", "N -3.72 -2.15 -0.08", "B -3.64 0.70 -0.22", "N -2.35 -0.01 -0.26", "N -3.71 2.15 -0.11", "B -1.24 -3.59 0.21", "B -2.45 -1.43 -0.04", "N -1.23 -2.14 0.27"], "landing_from_below": ["K -0.95 -0.55 -2.63", "B -1.08 0.50 0.22", "B -2.43 2.80 0.21", "N -1.17 2.04 0.25", "N -2.47 4.28 0.22", "B 1.21 -3.51 0.21", "B -0.10 -1.19 0.23", "N 1.18 -2.03 0.25", "B 1.20 0.70 -0.54", "N 2.47 0.00 -0.27", "B 0.02 2.84 0.04", "N 1.24 2.14 -0.27", "N 0.01 4.30 0.08", "B 2.46 -1.40 0.04", "B 3.73 0.72 -0.21", "B 2.49 2.87 -0.21", "N 3.75 2.17 -0.25", "N -4.98 -0.01 -0.11", "N -3.77 -2.18 -0.17", "B -3.71 0.70 -0.05", "N -2.45 -0.03 -0.12", "N -3.71 2.14 0.10", "B -1.24 -3.56 -0.04", "B -2.53 -1.46 -0.12", "N -1.25 -2.11 -0.11"], "top_of_the_path": ["K -1.21 0.68 -0.01", "B -1.43 2.22 -2.58", "B -2.58 2.96 -0.43", "N -1.32 2.60 -1.28", "N -2.51 4.35 -0.12", "B 1.28 -3.64 0.24", "B 0.15 -1.40 0.25", "N 1.31 -2.20 0.20", "B 1.26 0.51 -0.14", "N 2.54 -0.06 -0.09", "B 0.01 2.95 -0.63", "N 1.15 2.03 -0.34", "N 0.02 4.32 -0.24", "B 2.56 -1.51 0.05", "B 3.77 0.68 -0.13", "B 2.45 2.81 -0.19", "N 3.73 2.12 -0.14", "N -5.04 -0.04 0.06", "N -3.77 -2.20 0.26", "B -3.81 0.62 0.47", "N -2.88 -0.12 1.19", "N -3.67 2.11 -0.01", "B -1.22 -3.53 0.32", "B -2.62 -1.41 0.71", "N -1.19 -2.03 0.44"]}, "run_times": ["relaxation with r²SCAN+rVV10 in our DFT code (2 atoms): 4 s on 8 vCPUs (AMD EPYC).", "starting structures, relaxed by the learned potential PET-MAD-S 1.6 (71 atoms): 65 s on 4 vCPUs (AMD EPYC).", "r²SCAN+rVV10 relaxations in our DFT code, with searches for lower electronic states, 25 runs (71 to 72 atoms): 49 to 315 s each on 16 vCPUs (AMD EPYC, Intel Xeon).", "a search for resting places and paths, by the learned potential PET-MAD-S 1.6 (72 atoms): 1,893 s on 8 vCPUs (AMD EPYC).", "r²SCAN+rVV10 climbing elastic band in our DFT code, with a search for lower electronic states at its top, 4 runs (72 atoms): 465 to 1,538 s each on 16 vCPUs (AMD EPYC, Intel Xeon).", "single points in our DFT code, with searches for lower electronic states, by r²SCAN+rVV10, rev-vdW-DF2, RPBE, 5 runs (1 to 72 atoms): 69 to 132 s each on 16 vCPUs (AMD EPYC, Intel Xeon).", "HSE06+rVV10 single point in our DFT code, started from r²SCAN+rVV10's, with searches for lower electronic states, 5 runs (1 to 72 atoms): 12 to 25 s each on one H200.", "single points in our DFT code, with searches for lower electronic states, by r²SCAN+rVV10 (71 atoms): 205 s on 16 vCPUs (AMD EPYC).", "r²SCAN+rVV10 relaxation of the solid metal in our DFT code (1 atoms): 16 s on 8 vCPUs (AMD EPYC)."]}